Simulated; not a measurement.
{"formula": "RbK5O2Cl2", "space_group": "Amm2", "property": "refractive index and optical absorption", "method": {"name": "r²SCAN+rVV10 by independent particles, moved to HSE06's gap, without excitons, local fields, phonons or spin–orbit coupling", "program": "dft", "known_error": "In our tests on 54 crystals with direct gaps over 1.2 eV, it missed the refractive index measured below the gap by 3% on average, while Abbe numbers were about a quarter too high, and absorption near the edge was often only half the measured."}, "notes": ["The onsets share the error of HSE06's gap. In our tests on 150 semiconductors to which it gave 1 to 4 eV, HSE06 missed the measured gap by 0.3 eV on average, and was up to about 1 eV too narrow in ionic ones.", "The remaining notes are on the crystal's structure and ground state.", "The gap in r²SCAN+rVV10 is typically 20 to 30% too narrow, by our tests."], "structure": {"cell": {"a": 5.219, "b": 10.276, "c": 9.992}, "sites": [["Rb", "2a", 0, 0, 0], ["K", "2a", 0, 0, 0.3758], ["K", "4d", 0, 0.1868, 0.6992], ["K", "4e", 0.5, 0.2435, 0.4479], ["O", "4d", 0, 0.239, 0.4483], ["Cl", "2b", 0.5, 0, 0.2003], ["Cl", "2b", 0.5, 0, 0.7275]], "relaxed_in": "r²SCAN+rVV10", "starting_structure": "a calculated one, made by putting other elements into a structure from the Materials Project or the Crystallography Open Database and relaxing it with the learned potential PET-OMat"}, "values": {"refractive_index_at_long_wavelengths": 1.61, "electronic_permittivity": 2.59, "refractive_index_at_589_nm": 1.67, "refractive_index_at_589_nm_by_polarisation": {"along a": 1.66, "along b": 1.69, "along c": 1.67}, "birefringence_at_long_wavelengths": 0.018, "birefringence_at_589_nm": 0.03, "abbe_number": null, "onset_of_direct_absorption_at_1_per_μm_eV": 2.42, "onset_above_band_gap_eV": 0.1, "onset_of_direct_absorption_at_10_per_μm_eV": 5.18, "direct_absorption_at_589_nm_per_μm": 0, "efficiency_of_an_ideal_solar_cell_0.5_μm_thick_by_direct_absorption_percent": 13.2}, "ground_state": {"method": "r²SCAN+rVV10", "program": "dft", "energy_above_hull_meV_per_atom": 38, "magnetic_order": "none"}, "notes_on_the_results": {"notes": ["Every transition is moved up by 0.91 eV, which makes the least direct gap 2.32 eV, as in HSE06. That is also its band gap.", "The transition across r²SCAN+rVV10's least direct gap, at Γ, is weak: its Kane energy 2|p|²/m is 0.23 eV, as a mean over polarisations (0.00 along a, 0.69 along b and 0.00 along c). No transition at that point up to 3.0 eV higher has a mean Kane energy of 1 eV.", "Some polarisation reaches 1 per μm at 2.35 eV, and at 2.46 eV all of them do, a spread of 0.11 eV. By axis, it is first reached at 2.43 eV along a, 2.35 eV along b and 2.46 eV along c.", "Up to 9 eV, the mean ε₂, smoothed by 0.1 eV, has a peak of 1.5 at 7.8 eV.", "The mean index rises by 0.0646 from 656 to 486 nm, for an Abbe number of 10.4, which doesn't count, since the crystal absorbs at or near those wavelengths.", "Sunlight (AM1.5G) offers 8.6 mA/cm² above the band gap of 2.32 eV, of which a film 500 nm thick on a mirror, with no reflection at its front, absorbs 7.1. With only the radiative loss of a perfect absorber with that gap, a film's efficiency would be 13.2%."]}, "run_times": {"this_property": ["HSE06 single point with band energies (10 atoms, 54 k-points, bands at 4 k-points): 13 s on 16 vCPUs (Intel Xeon).", "r²SCAN+rVV10 single point with independent-particle optics (10 atoms, 64 k-points, 89 bands, k·p interpolation between the k-points): 46 s on 4 vCPUs (Intel Xeon).", "r²SCAN+rVV10 single point with independent-particle optics (10 atoms, 64 k-points, 1 k-point for the optics, 16 empty bands): 30 s on 4 vCPUs (Intel Xeon).", "Together these used 8.5 vCPU-minutes."]}}